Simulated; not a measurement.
{"formula": "K2AgVS4", "space_group": "Fddd", "property": "a calculation that gave no result", "of": "the paramagnet's gap, local moments and mass enhancement, from its d electrons' repulsion", "method": {"name": "DFT+DMFT, starting from the crystal as relaxed in r²SCAN+rVV10", "program": "Quantum ESPRESSO 7.5", "settings": {"double_counting": "fixed", "bands": "pbesol", "kelvin": 600, "anion_u": true}, "in_general": "Dynamical mean-field theory solves open d shells' density–density repulsion by quantum Monte Carlo, without magnetic order, spin–orbit coupling or correlations between atoms. It starts from DFT, with a fixed U lowering anions' p levels. U is from linear response (±0.5 eV), and J 70% of the atom's. Gaps are mostly within 1 eV of measurement (Fe₂O₃'s is nearly doubled), γ within about threefold. Some Mott insulators stay metallic. This calculation starts from PBEsol's bands. In our tests its gaps on r²SCAN's and PBEsol's bands differed by up to about 0.8 eV, either way. On r²SCAN's its γ was lower in 9 of 10 metals, typically by 15%, and so further below measurement in 8. On r²SCAN's bands over a third of the high-spin oxides of Mn, Fe and Co didn't settle, and so got no values. On PBEsol's, the fluoride MnF₂'s gap is 2 to 4 eV too narrow. Quantum ESPRESSO gives the bands and U. TRIQS gives the orbitals and lattice sums, and w2dynamics the Monte Carlo, which TRIQS repeats. Our own scripts run the loop, fit the self-energy, and derive gaps, masses and γ."}, "notes": ["Its times may leave out other runs that it had begun."], "structure": {"origin_choice": 2, "cell": {"a": 5.765, "b": 12.811, "c": 21.943}, "sites": [["K", "16g", 0.125, 0.125, 0.443], ["Ag", "8a", 0.125, 0.125, 0.125], ["V", "8b", 0.125, 0.125, 0.625], ["S", "32h", 0.0787, 0.2733, 0.9332]], "relaxed_in": "r²SCAN+rVV10", "starting_structure": "a measured one from the Crystallography Open Database"}, "notes_on_the_results": {"notes": ["In PBEsol without spin, the d shells of Ag and V have under 0.25 states in the nearest 1.5 eV of the filled bands or of the empty ones. That is this method's cut-off, so it finds no open shell to correlate."]}, "run_times": {"this_calculation": ["Quantum ESPRESSO, PBEsol ground state with its orbital projections (16 atoms): 84 s on 16 vCPUs (Intel Xeon)."]}}